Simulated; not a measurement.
{"formula": "TlCl", "space_group": "Pm-3m", "property": "the optical frequencies, with the atoms that move in each", "method": {"name": "lattice dynamics at Γ, starting from the crystal as relaxed in r²SCAN", "program": "our DFT code", "run_in": "r²SCAN", "as_run": ["Our DFT code calculated the vibrations at Γ by perturbation theory in r²SCAN, for the relaxed crystal."], "in_general": "The harmonic frequencies at the zone centre of the primitive cell are calculated in the ground state's own method and magnetic order, for a metal or an insulator. They leave out the longitudinal shift, anharmonicity and the rest of the zone, so they can't show that a crystal is stable. Against 15 or more crystals' measurements, r²SCAN's and HSE06's highest frequency was typically 2 or 3% off, more if soft. Our DFT code gives the force constants, or VASP the forces on displaced atoms, from which our own scripts take them. The scripts impose the crystal's symmetry and the acoustic sum rule, and find the modes."}, "notes": ["Our DFT code calculated the vibrations at Γ by perturbation theory in r²SCAN, for the relaxed crystal."], "structure": {"cell": {"a": 3.839}, "sites": [["Tl", "1a", 0, 0, 0], ["Cl", "1b", 0.5, 0.5, 0.5]], "relaxed_in": "r²SCAN", "starting_structure": "a measured one from the Crystallography Open Database"}, "values": {"lowest_optical_vibration_at_Γ_in_cm⁻¹": 46, "highest_vibration_at_Γ_without_the_longitudinal_shift_in_cm⁻¹": 46}, "notes_on_the_results": {"notes": ["Optical vibrations at Γ in cm⁻¹: 46 (×3). Its kinetic energy is 85% Cl and 15% Tl. In a polar crystal these are the transverse frequencies.", "Each element's frequency in cm⁻¹, if one of its atoms moved in every primitive cell, all in step, with the other atoms held, as a root mean square over sites and directions: Tl 18 and Cl 42. That leaves out the forces between an atom and its own copies, the nearest 3.8 Å away, so an atom that moved alone could be far faster. The root mean square of all the frequencies at Γ, with the three acoustic ones as zero, is 32 cm⁻¹."]}, "run_times": {"this_calculation": ["Our DFT code, r²SCAN DFPT Γ-point phonons with their ground state (2 atoms, 256 k-points): 5 s on 4 vCPUs (Intel Xeon)."]}}